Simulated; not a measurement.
{"step": "Ru(acac)2(CO)2* → Ru(CH3C(O)CHC(CH2)O)(acac)(CO)2* + H*", "covered_by": "acac*, 3 in the cell, or 1.9 a nm²", "abbreviations": {"acac": "acetylacetonate, C5H7O2"}, "face": "Ru(0001)", "about": "Part of a network of reactions for the thermal atomic layer deposition of Ru on itself. The slab was cut from the crystal at rev-vdW-DF2's lattice (a = 2.711, c = 4.276 Å), and is 6.4 Å thick, with its lowest 50% of atoms held. In rev-vdW-DF2's tests of this slab with Cl, CO and an adatom, a finer k-mesh than the energies' moved an energy of adsorption by up to 0.01 eV (0.5%), a wider cell (where the site was the same) by 0.01 eV (0.6%), and more held layers by 0.07 eV (3.3%), where the percentages are of those energies' mean size.", "method": "Plane-wave PAW DFT in our DFT code. rev-vdW-DF2 made the structures and vibrations, from starts that learned potentials proposed, and r²SCAN+rVV10, optB88-vdW and RPBE are single points on those structures. optB88-vdW is close kin to rev-vdW-DF2, so their agreement shows little. RPBE has no dispersion, so it binds large fragments too weakly, to the slab and to each other. A star marks what is adsorbed. Energies are electronic, with no zero-point energy unless they say so. PET-MAD ran with D3 dispersion. The slab is Ru100, with its lowest 50 atoms held, in a cell of 1.59 nm² by 27.5 Å, with a dipole correction. Its k-mesh is 2×2 shifted for structures and 3×3 shifted for energies, which are extrapolated from a Gaussian smearing of 0.2 eV. Each energy had a search for lower electronic states. rev-vdW-DF2's also tested for a magnet, and the other methods have spin only where it found one. In a bond or a structure the slab's atoms are marked (s) and the layer's (l), and z is from the slab's highest atom under the layer alone. Atoms count as bonded within 1.22 times the sum of their covalent radii plus 0.1 Å, and hollows of different stacking aren't told apart. Wavenumbers are with the slab held still, so by the reduced mass the stretch of a bond to one of its atoms is too low, by up to about half where that atom is much the lighter. The layer is held still too, so the stretch of a heavy atom's bond to one of its light atoms can be several times too low. The layer's copies are spectators, and whatever the equation names is added to them. Every structure has that same count, which stay whole on the slab but are arranged anew, and its energy is taken against the layer alone, as its own search arranged it, which needn't be the lowest way. What is added can squeeze the spectators into the rest of a small cell, which can cost more than on a wide face at this coverage. Only a metal atom that is added, bare or in a complex, may bond to spectators, and not if one of its ligands is their like. Any other bond to one counts as another species, and so as another step. Whether such a layer would form, or last at a process's temperature, isn't tested here. Each reactant and product is at its lowest found, in a cell of its own with the whole layer. But Ru(acac)2(CO)2* was sought by landing the free molecule, so a lower form may lie behind a barrier. A path may pass through such a form, and the values still count from the given one.", "the_layer_alone_in_rev-vdW-DF2": {"copies_by_their_bonds": {"C to 1 Ru (×2); C to 2 Ru; O to 2 Ru (×2)": 3}}, "search": "The learned potential PET-MAD began 18 scans and 40 guesses with the bonds half made, tried tops in 64 further arrangements of the spectators, and refined the lowest. DFT tried 3 of its lowest paths, and a lower one may exist. Moves between sites, of the spectators too, are taken to be faster than the step.", "known_errors": ["Against 15 barriers of small molecules on Ru, Rh, Ir and NiAl, derived from measurements (three are those of functionals that match molecular beams, one of them RPBE), the mean absolute error was 0.41 eV (46% of the mean size) in rev-vdW-DF2, 0.50 (55%) in r²SCAN+rVV10, 0.35 (39%) in optB88-vdW and 0.16 (18%) in RPBE. On average rev-vdW-DF2 put the 7 from the gas 0.56 eV (77%) too low, the 5 splittings on the surface 0.29 eV (31%) too low and the 3 recombinations 0.28 eV (22%) too high. In rev-vdW-DF2, 29 differences between them of over 0.2 eV (0.87 on average) were 58% off, and 86% had the right sign. So rev-vdW-DF2 missed our pass mark (0.2 eV and 25%, with differences under 50% off and 85% right in sign). RPBE met it. Trends between faces are barely tested. No measured case had a halogen, a precursor or a large ligand, or was on Mo or a silicide.", "In all 26 whole reactions that were checked against tabulated enthalpies (of metal halides, carbonyls and RuO₄), all four methods put the way from the gaseous precursor to the film too far uphill, by a mean 1.6 to 1.9 eV a molecule (47% to 57% of the mean size). Their spread doesn't show this error, and how it's shared among the steps is unknown.", "That check is of clean faces. Among spectators only two values were checked, water's binding among O on Ru and CO's barrier to burning among O on Rh (with 0.44 of a layer, against the measured 0.5), and the mean absolute error was 0.18 eV (20% of the mean size) in rev-vdW-DF2, 0.33 (37%) in r²SCAN+rVV10, 0.18 (21%) in optB88-vdW and 0.27 (30%) in RPBE. These are too few for a pass.", "A lower arrangement may exist. A fragment that is no step's reactant has seldom had such a start.", "Of 161 random states and tops on covered faces, a search twice as long from another seed found one lower by over 0.1 eV for 29 (18%), by 1.12 eV at most, and only a higher one for 25. It found one for 1 of the 2 that had none.", "In 14 random cases with no spin in the narrower cells, VASP's r²SCAN+rVV10 gave the saddles' heights over their two ends within 0.008 eV of this program's on average (1.0% of their mean size), and 0.04 eV at worst."], "outcome": "The top is a saddle that was converged on DFT's forces, with a negative curvature along its mode. DFT relaxations from its two sides gave the structures before and after it. Those could stop at 0.05 eV/Å, so either may be a shelf and no true minimum.", "top_above_the_reactants_eV": {"covered": {"rev-vdW-DF2": 0.22, "r²SCAN+rVV10": 0.15, "optB88-vdW": 0.28, "RPBE": 0.29, "range": "0.14 eV, 60% of their mean size (0.13 eV without RPBE)"}, "clean": {"rev-vdW-DF2": 0.04, "r²SCAN+rVV10": 0.05, "optB88-vdW": 0.07, "RPBE": 0.06}}, "top_above_the_free_molecule_eV": {"covered": {"rev-vdW-DF2": -1.99, "r²SCAN+rVV10": -3.03, "optB88-vdW": -2.09, "RPBE": 2.43, "range": "5.46 eV, 229% of their mean size (1.04 eV without RPBE)", "signs": "differ, but only by RPBE's"}, "clean": {"rev-vdW-DF2": -2.84, "r²SCAN+rVV10": -3.65, "optB88-vdW": -2.69, "RPBE": 0.58}}, "rise_of_the_top_from_the_clean_face_eV": {"rev-vdW-DF2": 0.85, "r²SCAN+rVV10": 0.62, "optB88-vdW": 0.61, "RPBE": 1.85, "range": "1.24 eV, 126% of their mean size (0.24 eV without RPBE)", "signs": "agree"}, "rates": {"about": "By transition-state theory, at kT/h over the highest in free energy of the top and the two sides, with no tunnelling, diffusion or count of equivalent paths. Where two fragments meet, a constant is per site, and is to be multiplied by both coverages. The adsorbate's atoms vibrate harmonically on a rigid slab, with imaginary modes and those under 50 cm⁻¹ raised to that, which understates the entropy of what is loosely bound. They leave out the layer's own vibrations and the entropy of its arrangements. The products apart have no energy here, so no rise to them is counted.", "°C": [200, 300, 400], "forward": {"rev-vdW-DF2_zero_point_change_to_the_top_eV": -0.11, "rev-vdW-DF2_prefactor_over_the_top_at_300_°C_per_s": "3.5e+12", "log10_rate_constant_per_s": {"rev-vdW-DF2": [11.3, 11.6, 11.7], "r²SCAN+rVV10": [12.1, 12.2, 12.2], "optB88-vdW": [10.6, 11.0, 11.2], "RPBE": [10.6, 11.0, 11.2], "range": [1.5, 1.2, 1.0], "range_without_RPBE": [1.5, 1.2, 1.0]}}, "from_the_gas": {"about": "Of an ideal gas that is trapped at every collision, and then either leaves or takes this step, on 15 sites a nm². It assumes a free way to where the path begins, which may be a ready hole in the layer, so the real chance may be orders of magnitude lower.", "collisions_per_site_and_s_at_10_Pa": [4300.0, 3900.0, 3600.0], "log10_chance_per_collision_if_the_way_in_is_free": {"rev-vdW-DF2": [0.0, 0.0, 0.0], "r²SCAN+rVV10": [0.0, 0.0, 0.0], "optB88-vdW": [0.0, 0.0, 0.0], "RPBE": [-34.3, -30.0, -26.9], "range": [34.3, 30.0, 26.9], "range_without_RPBE": [0.0, 0.0, 0.0]}}}, "in_rev-vdW-DF2": {"apart": {"Ru(acac)2(CO)2*": "Ru to 1 Ru; C to 1 Ru (×2); O to 1 Ru (×3); C to 3 Ru", "H*": "H to 3 Ru"}, "along_the_path": {"before": {"eV_against_the_top_on_the_structures_mesh": -0.19, "parting_C2–H5_Å": 1.13, "bonded": "Ru to 1 Ru; O to 1 Ru (×3); C to 1 Ru (×2); H to 1 Ru"}, "top": {"eV_against_the_top_on_the_structures_mesh": 0.0, "parting_C2–H5_Å": 1.44, "bonded": "Ru to 1 Ru; C to 1 Ru (×3); H to 1 Ru; O to 1 Ru (×3)"}, "after": {"eV_against_the_top_on_the_structures_mesh": -0.43, "parting_C2–H5_Å": 2.25, "bonded": "Ru to 1 Ru; C to 1 Ru (×3); H to 3 Ru; O to 1 Ru (×3); H to 1 Ru"}}, "at_the_top": {"bonds_to_the_slab_Å": {"Ru1–Ru(s)": [2.94], "C2–Ru(s)": [2.3], "H5–Ru(s)": [1.73], "O7–Ru(s)": [2.12], "C8–Ru(s)": [2.2], "O15–Ru(s)": [2.12], "C32–Ru(s)": [1.89], "O33–Ru(s)": [2.34]}, "own_bonds_Å": {"C2–C6": 1.45, "Ru1–O7": 2.12, "C6–O7": 1.35, "C6–C8": 1.44, "C8–C10": 1.42, "C10–C11": 1.5, "Ru1–O15": 2.14, "C10–O15": 1.35, "C16–C20": 1.51, "Ru1–O21": 2.09, "C20–O21": 1.28, "C20–C22": 1.4, "C22–C24": 1.41, "C24–C25": 1.51, "Ru1–O29": 2.06, "C24–O29": 1.28, "Ru1–C30": 1.82, "C30–O31": 1.17, "Ru1–C32": 2.13, "C32–O33": 1.23}, "bader_charge_e": -1.11, "bader_charges_e": {"Ru1": 1.23, "C2": -0.13, "C6": 0.53, "O7": -1.06, "C8": -0.11, "C10": 0.51, "C11": -0.04, "O15": -1.09, "C16": 0.02, "C20": 0.76, "O21": -1.09, "C22": -0.06, "C24": 0.75, "C25": 0.01, "O29": -1.06, "C30": 0.91, "O31": -1.14, "C32": 0.53, "O33": -1.13}, "work_function_eV": {"the_layer_alone": 4.08, "with_it": 3.26}, "wavenumbers_cm-1": "898i 34 48 62 69 75 82 88 103 114 129 145 150 161 167 199 209 229 239 245 267 272 276 293 304 317 348 351 368 390 420 428 429 439 444 503 531 538 543 555 568 575 589 599 640 651 667 689 764 802 852 881 897 926 934 973 992 1002 1009 1016 1017 1031 1053 1126 1188 1243 1253 1268 1282 1344 1346 1353 1386 1400 1407 1417 1419 1426 1445 1453 1468 1489 1508 1545 1663 1932 2552 2937 2946 2948 3002 3005 3018 3045 3046 3061 3072 3090 3109", "to_the_nearest_spectators_Å": ["H14–O(l) 2.03", "O33–H(l) 2.22", "O15–H(l) 2.27"], "structure_Å": "Ru1 0.00 0.00 2.83; C2 1.53 3.95 2.19; H3 0.75 4.28 2.89; H4 2.49 4.41 2.41; H5 0.62 4.51 1.21; C6 1.57 2.51 2.01; O7 0.36 1.91 1.98; C8 2.83 1.83 2.12; H9 3.67 2.41 2.51; C10 2.98 0.42 2.03; C11 4.24 -0.20 2.54; H12 4.76 -0.94 1.85; H13 3.98 -0.85 3.40; H14 4.98 0.55 2.83; O15 1.92 -0.41 1.97; C16 2.62 1.19 6.13; H17 2.01 2.00 6.57; H18 3.37 1.67 5.49; H19 3.11 0.64 6.94; C20 1.74 0.31 5.28; O21 1.16 0.91 4.31; C22 1.62 -1.06 5.59; H23 2.17 -1.42 6.46; C24 0.85 -2.00 4.88; C25 0.78 -3.42 5.38; H26 -0.24 -3.64 5.71; H27 1.01 -4.12 4.56; H28 1.47 -3.60 6.22; O29 0.15 -1.80 3.83; C30 -1.59 0.44 3.61; O31 -2.60 0.71 4.13; C32 -1.23 -1.33 1.71; O33 -1.86 -2.30 2.13; Ru(s) -0.95 -0.40 0.08; Ru(s) 1.73 4.26 -0.09; Ru(s) 0.33 1.91 -0.14; Ru(s) 3.10 1.88 -0.06; Ru(s) 1.75 -0.48 -0.14; Ru(s) -2.32 -2.77 -0.11; O(l) 6.12 2.04 2.04; H(l) -3.98 -2.72 2.62; H(l) 2.76 -2.52 1.86"}}, "notes": ["In RPBE the reactant lies above the free molecule at this structure, so barriers and rates from that state mean little there."], "doubts": ["The barrier to getting through the layer from the gas has no estimate here, and may be what limits this step."], "run_times": ["a search for a fragment's layers with the learned potential PET-MAD (226 atoms): 8,138 s on 16 vCPUs (AMD EPYC).", "anneals by molecular dynamics, and relaxations with a learned potential, and not DFT (142 atoms): 126 s on one shared H100.", "relaxations with a learned potential, and not DFT (142 atoms): 2 s on one shared H100.", "rev-vdW-DF2 relaxation of a slab in our DFT code, 4 runs (142 atoms): 191 to 346 s each on 16 vCPUs (AMD EPYC, Intel Xeon).", "rev-vdW-DF2 single point on a slab in our DFT code, with a search for lower electronic states, 2 runs (142 atoms): 273 to 862 s each on 16 vCPUs (AMD EPYC, Intel Xeon).", "a search for a fragment's poses with the learned potential PET-MAD (133 atoms): 1,183 s on 16 vCPUs (AMD EPYC).", "a search for a step's saddles with the learned potential PET-MAD, 2 runs (133 to 175 atoms): 870 to 2,153 s each on 16 vCPUs (AMD EPYC).", "a search for a fragment's poses among spectators with the learned potential PET-MAD (175 atoms): 3,393 s on 16 vCPUs (Intel Xeon).", "rev-vdW-DF2 search for a saddle and its ends in our DFT code, with the learned potential PET-MAD choosing the steps (175 atoms): 2,240 s on 16 vCPUs (AMD EPYC).", "r²SCAN+rVV10 single point on a slab in our DFT code, with a search for lower electronic states, 2 runs (142 to 175 atoms): 477 to 1,107 s each on 16 vCPUs (AMD EPYC, Intel Xeon).", "optB88-vdW single point on a slab in our DFT code, with a search for lower electronic states, 2 runs (142 to 175 atoms): 174 to 211 s each on 16 vCPUs (AMD EPYC).", "RPBE single point on a slab in our DFT code, with a search for lower electronic states, 2 runs (142 to 175 atoms): 104 to 265 s each on 16 vCPUs (AMD EPYC, Intel Xeon).", "a run of our DFT code that needed more memory (175 atoms): 1,331 s on 16 vCPUs (Intel Xeon).", "rev-vdW-DF2 single point on a slab in our DFT code, with a search for lower electronic states (175 atoms): 546 s on 32 vCPUs (AMD EPYC).", "rev-vdW-DF2 force constants of an adsorbate by finite differences in our DFT code, 6 runs (175 atoms): 1,303 to 3,388 s each on 16 vCPUs (AMD EPYC, Intel Xeon)."]}